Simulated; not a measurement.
{"formula": "V12Fe3Ni", "space_group": "Pmmm", "property": "orbital make-up of the electronic states", "method": {"name": "r²SCAN, with Löwdin's projections of the states", "program": "our DFT code", "known_error": "In our tests on 61 crystals, our DFT code and VASP agreed within 0.05 eV on a centre and 1 point on a share nine times in ten, but another choice of orbitals often changes a share by 10 to 60% of itself, and typically moves a centre by 0.1 eV, or by 0.3 for an early metal's d and 0.7 for a metal's p."}, "notes": ["Our DFT code projects the states on free atoms' orbitals, made orthogonal by Löwdin's method, and our own script averages over energy, so counts and shares are approximate.", "A shell's centre is the mean energy of the middle 80% of its filled states, over all its element's atoms, and its marks are the means around their 10% and 90% points. Its count includes its share of the bonds, so a formally empty shell has one too.", "Energies are from the Fermi level, and states are counted down to −12 eV, or −17 for V 3d. A shell may have gaps between its marks, so its centre is a mean and needn't be a level. Weight in a distant band can pull a mark far out, and the centre too.", "Densities of states are of both spins, and are converged to about 5%, except beside narrow peaks and in dips. Those at the Fermi level are averaged over about 0.1 eV, so beside a steep edge they take in its tail.", "The rest of the states lies in shells that aren't named, such as most elements' outer s, or in no orbital, as between the atoms. Most metals' empty p shells aren't projected on, so their neighbours' counts and shares take in part of that weight.", "The remaining notes are on the crystal's structure and ground state.", "r²SCAN puts the magnetic metals Cr, Fe and Co too low in energy beside many of their compounds, so one that has been made can seem unstable, most of all where that element is among its competing phases.", "r²SCAN can give a metal moments that are too large, or that the real one lacks, and can choose the wrong order."], "values": {"filled_shells": {"V 3d": {"electrons_per_atom": 4.0, "centre_eV": -1.76, "lower_mark_eV": -3.6, "upper_mark_eV": -0.5}, "Fe 3d": {"electrons_per_atom": 6.8, "centre_eV": -2.24, "lower_mark_eV": -3.6, "upper_mark_eV": -0.7}, "Ni 3d": {"electrons_per_atom": 8.7, "centre_eV": -2.74, "lower_mark_eV": -3.7, "upper_mark_eV": -1.3}}, "states_at_the_fermi_level_per_eV_per_atom": 0.67, "mean_states_per_eV_per_atom_in_ranges_from_the_fermi_level": {"−1.5 to 0 eV": 1.42, "−0.3 to 0 eV": 0.81, "0 to 0.3 eV": 0.66, "0 to 1.5 eV": 1.07}, "shares_at_the_fermi_level_percent": {"V 3d": 69, "Fe 3d": 17, "Ni 3d": 4, "the rest": 9}, "states_at_the_fermi_level_per_eV_per_atom_of_its_element": {"V 3d": 0.62, "Fe 3d": 0.62, "Ni 3d": 0.45}}, "structure": {"cell": {"a": 4.64, "b": 4.642, "c": 9.275}, "sites": [["V", "2m", 0, 0.2499, 0], ["V", "2n", 0, 0.2476, 0.5], ["V", "2s", 0.5, 0, 0.1259], ["V", "2s", 0.5, 0, 0.3748], ["V", "4x", 0.2491, 0.5, 0.2487], ["Fe", "1f", 0.5, 0.5, 0], ["Fe", "2q", 0, 0, 0.2515], ["Ni", "1h", 0.5, 0.5, 0.5]], "relaxed_in": "r²SCAN", "starting_structure": "a guess, made by putting other elements into another crystal's structure, and relaxing or resizing it with learned potentials"}, "ground_state": {"method": "r²SCAN", "program": "our DFT code", "energy_above_hull_meV_per_atom": 5, "magnetic_order": "ferrimagnetic"}, "notes_on_the_results": {"notes": ["Within 1.5 eV of the Fermi level the density of states, per eV and atom and averaged over about 0.1 eV, is highest (2.07) at −1.30 eV. It stays above half of that from −1.78 to −0.43 eV. Within 1.5 eV of the Fermi level it is lowest (0.62) at +0.10 eV."]}, "run_times": {"this_property": ["Our DFT code, r²SCAN single point with density of states (16 atoms, 256 k-points, 1,372-point k-mesh for the density of states, spin-polarised): 1.9 min on 16 vCPUs (AMD EPYC)."]}}